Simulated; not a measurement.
{"formula": "AgMnTe3", "space_group": "R-3", "property": "electric field gradients and quadrupole couplings", "method": {"name": "r²SCAN+rVV10", "program": "dft", "known_error": "In our tests on 74 crystals, none a known magnet or with a U, 83 quadrupole couplings lay typically 10% from the measured ones, but small ones can be far off, and in four salts with nearly degenerate d orbitals Fe's Mössbauer splittings were mostly 1.6 to 3 times too large."}, "notes": ["The gradients are for atoms at rest. Vzz is the tensor's principal value of largest size. A coupling is the size of eQVzz/h, for the isotope's tabulated quadrupole moment Q (Stone, IAEA, INDC(NDS)-0833, 2021).", "Spin–orbit coupling is left out, which can move the gradients at and beside Te. In our tests it moved some heavy elements' by next to nothing, and Bi's in Bi₂Se₃ by over half.", "The gradients are those of the magnetic state, whose order, uneven filling of the orbitals or slight distortion can give a site a gradient or an asymmetry that the structure's symmetry forbids. Where it makes a site's atoms differ, the largest is given. An NQR line leaves out the hyperfine field of that order, which would split it.", "The remaining notes are on the crystal's structure and ground state.", "r²SCAN+rVV10 can give a metal moments that are too large, or that the real one lacks, and can choose the wrong order."], "caution": "Some of these results are doubtful; see the notes after them.", "values": {"sites": {"Ag": {"Vzz_1e21_V_per_m2": 2.83, "asymmetry": 0.0}, "Mn": {"Vzz_1e21_V_per_m2": 1.1, "asymmetry": 0.0, "Vzz_axis": "along c", "isotope": "55Mn", "quadrupole_coupling_size_MHz": 8.78, "highest_NQR_line_MHz": 2.64}, "Te": {"Vzz_1e21_V_per_m2": -18.9, "asymmetry": 0.57}}}, "structure": {"cell": {"a": 7.116, "c": 17.97}, "sites": [["Ag", "6c", 0, 0, 0.135], ["Mn", "6c", 0, 0, 0.336], ["Te", "18f", 0.0041, 0.3699, 0.9185]], "relaxed_in": "r²SCAN+rVV10", "starting_structure": "a calculated one from the Alexandria database"}, "ground_state": {"method": "r²SCAN+rVV10", "program": "dft", "energy_above_hull_meV_per_atom": 91, "magnetic_order": "ferromagnetic"}, "notes_on_the_results": {"notes": ["By Löwdin's projections, Mn's d orbitals hold 5.57 electrons, and dxy + dx²−y² − (dxz + dyz)/2 − dz² is +0.01, with z along the axis of Vzz. These counts move charge from anions to cations, so they compare only between sites with like neighbours, and to about 0.03 electron. A positive imbalance makes Vzz more positive, but uneven p orbitals, which aren't counted, often outweigh it.", "At Ag and Te, a coarser mesh of k-points may change the gradient by up to a quarter, or by 0.04 × 10²¹ V/m² where it is small."]}, "run_times": {"this_property": ["r²SCAN+rVV10 single point with electric field gradients, 2 runs (10 atoms, spin-polarised): 88 s (9×9×9 k-mesh) and 2.4 min (12×12×12 k-mesh) on 16 vCPUs (Intel Xeon).", "r²SCAN+rVV10 single point (10 atoms, 392 k-points, spin-polarised): 49 s on 16 vCPUs (Intel Xeon).", "Together these used 74 vCPU-minutes."]}}